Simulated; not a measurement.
{"formula": "Cr6GaSi", "space_group": "Pm-3", "property": "relaxed structure and formation energy", "method": {"name": "r²SCAN", "program": "dft", "known_error": "On magnetic metals in our tests, it missed measured formation enthalpies by 0.08 eV per atom and volumes by 2% on average. Its competing phases and elements may have used any of our builds. Put on one zero, their energies agreed within 0.13 meV per atom in nine of ten, but about one magnetic run in fifty ended in another state."}, "notes": ["A learned potential took the relaxation's first steps, and DFT finished it. No distortion of lower symmetry was looked for, except any that an order of spins or orbitals brings, so the crystal may be unstable against one.", "The hull is built from a list of measured and predicted phases of these elements, in the same method. Most of those were relaxed by a learned potential and then loosely by DFT, which in a few left the potential's cell as it was.", "In our tests the cohesive energies of 22 transition metals missed by 0.4 eV per atom on average, and a compound carries its elements' errors in proportion.", "The states at the Fermi level are averaged over about 0.1 eV.", "Our list of phases has no other structure of this formula, so none was compared.", "r²SCAN puts the magnetic metals Cr, Fe and Co too low in energy beside many of their compounds, so one that has been made can seem unstable, most of all where that element is among its competing phases. In our tests, the formation energies of CoSb, Co₂P, Zr₂Co, HfCo₂, FeGe, FeSi and Cr₃Si lay about 0.1 to 0.2 eV per atom above measured ones, but those of Pt's alloys with Cr or Fe (CrPt₃, FePt, FePt₃ and Fe₃Pt) lay about as far below.", "r²SCAN can give a metal moments that are too large, or that the real one lacks, and can choose the wrong order."], "caution": "Some of these results are doubtful; see the notes after them.", "values": {"formation_energy_eV_per_atom": -0.043, "energy_above_hull_meV_per_atom": 74, "cohesive_energy_eV_per_atom": 3.6, "band_gap_eV": 0.0, "states_at_fermi_level_per_eV_per_atom": 0.42, "unenhanced_sommerfeld_coefficient_mJ_per_K2_per_mol_of_atoms": 0.99, "density_g_per_cm3": 6.85, "volume_Å3_per_atom": 12.42, "magnetic_order": "antiferromagnetic", "kind_of_order_is_decided_in_this_method": true, "net_moment_μB_per_formula_unit": 0.0, "dimensions_of_bonding": 3, "is_polar": false, "nearest_neighbours_Å": {"Cr–Cr": 2.26, "Cr–Si": 2.58, "Cr–Ga": 2.6}, "neighbours": {"Cr": "10 Cr (1 at 2.26, 1 at 2.37 and 8 at 2.84 Å), 2 Si at 2.58 Å and 2 Ga at 2.60 Å", "Ga": "12 Cr at 2.60 Å [icosahedron]", "Si": "12 Cr at 2.58 Å [icosahedron]"}, "lowest_mixture_of_other_formulas": [{"formula": "Cr3Si", "space_group": "Pm-3n", "share_of_atoms": 0.5, "formation_energy_eV_per_atom": -0.161, "structure_is_from": "the Materials Project"}, {"formula": "Cr4Ga", "space_group": "I4/m", "share_of_atoms": 0.417, "formation_energy_eV_per_atom": -0.062, "structure_is_from": "Alexandria"}, {"formula": "CrGa", "space_group": "P4/mmm", "share_of_atoms": 0.083, "formation_energy_eV_per_atom": -0.126, "structure_is_by_analogy": true}], "energy_above_that_mixture_meV_per_atom": 74}, "structure": {"cell": {"a": 4.631}, "sites": [["Cr", "6f", 0.2556, 0, 0.5], ["Ga", "1a", 0, 0, 0], ["Si", "1b", 0.5, 0.5, 0.5]], "relaxed_in": "r²SCAN", "before_relaxation": {"source": "a calculated one, made by putting other elements into a structure from the Materials Project or the Crystallography Open Database and relaxing it with the learned potential PET-OMat", "space_group": "Pm-3", "cell": {"a": 4.56}, "sites": [["Cr", "6f", 0.2589, 0, 0.5], ["Ga", "1a", 0, 0, 0], ["Si", "1b", 0.5, 0.5, 0.5]]}}, "notes_on_the_results": {"notes": ["The formation energy is relative to antiferromagnetic bcc Cr, α-Ga and diamond Si.", "The relaxed crystal is itself among the listed phases, one from OQMD.", "In its magnetic order, a distortion strains the crystal by up to 1.0%, which is averaged out in the structure that is given."]}, "run_times": {"relaxation_and_ground_state": ["The learned potential PET-OMat, first guess at the structure, which DFT may not use (8 atoms): 7 s on 4 vCPUs (AMD EPYC).", "r²SCAN single point, 16 runs (8 atoms): from 3 s (432 k-points, light settings) to 23 s (432 k-points, spin-polarised, light settings) on 4 vCPUs (AMD EPYC), summing to 3.7 min.", "r²SCAN single point, 14 runs (spin-polarised): from 9 s (16 atoms, 6×6×6 k-mesh, light settings) to 21 s (16 atoms, 216 k-points, light settings) on 16 vCPUs (AMD EPYC), summing to 3.0 min.", "r²SCAN relaxation, 2 runs (8 atoms, 432 k-points, 6 steps): 10 to 14 s each on 4 vCPUs (AMD EPYC).", "r²SCAN relaxation, 2 runs (8 atoms, 432 k-points, spin-polarised): 19 s (8 steps) and 24 s (10 steps) on 16 vCPUs (AMD EPYC).", "r²SCAN single point with band energies (8 atoms, 896 k-points, bands at 342 k-points, spin-polarised): 30 s on 16 vCPUs (AMD EPYC).", "Together these used 84 vCPU-minutes."]}}